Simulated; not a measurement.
{"formula": "Ba4Ru3NbO12", "space_group": "R-3m", "property": "band gap", "method": {"name": "HSE06, without phonons or spin–orbit coupling", "program": "dft", "known_error": "In our one test on a magnet of a 4d or 5d metal HSE06's gap was about 2 eV wider than the measured one, and in 44 magnetic insulators of 3d metals it missed by 0.7 eV on average."}, "notes": ["Whether the gap is direct is judged in the zone of the magnetic cell, which is twice as large as the crystal's primitive cell and folds its bands.", "The remaining notes are on the crystal's structure and ground state.", "Without a U, r²SCAN can turn an insulating oxide or halide with moments into a metal.", "r²SCAN can give a metal moments that are too large, or that the real one lacks, and can choose the wrong order."], "caution": "Some of these results are doubtful; see the notes after them.", "values": {"band_gap_eV": 1.28, "gap_type": "indirect", "least_direct_gap_eV": 1.41}, "structure": {"cell": {"a": 5.767, "c": 28.645}, "sites": [["Ba", "6c", 0, 0, 0.2139], ["Ba", "6c", 0, 0, 0.3708], ["Ru", "3a", 0, 0, 0], ["Ru", "6c", 0, 0, 0.088], ["Nb", "3b", 0, 0, 0.5], ["O", "18h", 0.1564, 0.8436, 0.9556], ["O", "18h", 0.1643, 0.8357, 0.5394]], "relaxed_in": "r²SCAN", "starting_structure": "a calculated one from the Open Quantum Materials Database"}, "ground_state": {"method": "r²SCAN", "program": "dft", "energy_above_hull_meV_per_atom": 0, "band_gap_eV": 0.0, "magnetic_order": "antiferromagnetic"}, "notes_on_the_results": {"notes": ["HSE06's state is the lower of two that were found with the d or f orbitals filled differently, by 21 meV per atom.", "HSE06 can hold up moments and open a false gap in a compound of a 4d or 5d metal that is really a metal, as many ruthenates and molybdates are.", "The structure was relaxed as a metal's, since r²SCAN leaves it no gap.", "The remaining notes are on the crystal's structure and ground state.", "The Ru ions lie on a symmetry axis and, by a rough count from the net moment, may have their d level partly filled. Uniform strains that split it led to no clearly lower state, but no run started from a Jahn–Teller distortion that alternates from ion to ion. So r²SCAN could have missed a gap that needs such a distortion, or an order of the orbitals or charges.", "In its magnetic order, a distortion shifts atoms by up to 0.02 Å, which is averaged out in the structure that is given.", "The ground state leaves out spin–orbit coupling, which is strong on Ru, and can change or remove the moments, and with them the order and any gap."]}, "run_times": {"this_property": ["HSE06 single point with band energies (40 atoms, 25 k-points, bands at 6 k-points, spin-polarised): 13 min on 32 vCPUs (AMD EPYC).", "PBEsol+U single point, 3 runs (40 atoms, 16 k-points, spin-polarised): 65 s to 4.8 min each on 4 vCPUs (AMD EPYC), summing to 7.3 min.", "PBEsol+U single point, 5 runs (40 atoms, 16 k-points, spin-polarised): 92 s to 13 min each on 16 vCPUs (AMD EPYC), summing to 32 min.", "PBEsol+U search for the lowest filling of the orbitals (40 atoms, 16 k-points, spin-polarised, light settings): 13 min on 16 vCPUs (AMD EPYC).", "PBEsol+U single point (40 atoms, 16 k-points, spin-polarised): 70 s on 4 vCPUs (AMD EPYC).", "PBEsol+U single point, with its SCF unconverged, 3 runs (40 atoms, 16 k-points, spin-polarised): 8.3 to 15 min each on 4 vCPUs (AMD EPYC), summing to 33 min.", "HSE06 single point with band energies, 2 runs (40 atoms, 25 k-points, spin-polarised): 5.2 min (bands at 2 k-points) and 6.3 min (bands at 6 k-points) on 32 vCPUs (AMD EPYC).", "Together these used 28 vCPU-hours."]}}